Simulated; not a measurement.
{"formula": "La4Ir2Pt", "space_group": "I-42d", "property": "plasma frequency and Fermi velocity", "method": {"name": "r²SCAN", "program": "The DFT code and BoltzTraP2 26.3.1", "known_error": "In our tests on 28 metals, its plasma frequencies missed the measured ones by 13% in the median and were mostly too high, most of all in the magnets Fe and FeSn, at 1.7 and 2.6 times the measured."}, "notes": ["BoltzTraP2 interpolated the bands from 66 irreducible k-points. The sums over the Fermi surface are at 300 K, without spin–orbit coupling. The plasma frequency is Drude's, unscreened. All electrons are taken to have one mean free path λ, which isn't calculated. Correlations that make electrons heavier are left out."], "values": {"plasma_frequency_eV": 1.43, "rms_fermi_velocity_1e5_m_per_s": 4.1, "resistivity_times_mean_free_path_1e-16_ohm_m2": 108, "lowest_plasma_frequency_eV": 1.34, "highest_plasma_frequency_eV": 1.48, "resistivity_times_mean_free_path_along_best_axis_1e-16_ohm_m2": 103, "resistivity_times_mean_free_path_along_worst_axis_1e-16_ohm_m2": 119}, "structure": {"cell": {"a": 9.099, "c": 8.951}, "sites": [["La", "16e", 0.0579, 0.1907, 0.3234], ["Ir", "8d", 0.3695, 0.25, 0.125], ["Pt", "4a", 0, 0, 0]], "relaxed_in": "r²SCAN", "starting_structure": "a calculated one from the Alexandria database"}, "ground_state": {"method": "r²SCAN", "program": "dft", "energy_above_hull_meV_per_atom": 0, "magnetic_order": "none"}, "notes_on_the_results": {"notes": ["The plasma frequency is 1.48 eV in the ab plane and 1.34 along c, with a root mean square of 1.43. On their own k-mesh, these sums have 0.12 states per eV and atom at the Fermi level.", "The resistivity times λ is 103 × 10⁻¹⁶ Ω m² in the ab plane and 119 along c, with a harmonic mean of 108.", "The remaining notes are on the crystal's structure and ground state.", "Spin–orbit coupling takes the ground state's density of states at the Fermi level from 0.17 to 0.22 per eV per atom."]}, "run_times": {"this_property": ["r²SCAN single point with band energies, 3 runs (14 atoms, 5×5×5 k-mesh): from 16 s (bands at 27 k-points) to 69 s (bands at 320 k-points) on 16 vCPUs (AMD EPYC), summing to 1.9 min.", "BoltzTraP2, band interpolation and Boltzmann transport, 2 runs (14 atoms, 8 bands): 3 s (27 irreducible k-points) and 3 s (66 irreducible k-points) on 4 vCPUs (Intel Xeon).", "Together these used 30 vCPU-minutes."]}}